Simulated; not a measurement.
{"formula": "RbCuO2", "space_group": "Cmcm", "property": "surface energy and band edges", "of": {"face": "(1 0 0)", "termination": "RbCuO2, with RbCuO2 at 2.42 Å beneath it as cut"}, "method": {"name": "r²SCAN on a slab, with HSE06 for the band edges that are marked so", "program": "dft", "known_error": "In our tests on ten faces, ionisation energies were on average 0.4 eV off in HSE06 and 0.8 in r²SCAN, and up to 1.1 and 1.7 too low (MgO), and seven faces' affinities 0.3 and 0.4 eV off on average, and up to 0.9 and 1.2; the surface energy is untested."}, "notes": ["The band edges are the crystal's own, and leave out the face's states in the gap.", "The cut breaks 12.5 Rb–O (2.96 Å) bonds per nm², for the two new faces together.", "The slab is bare and stoichiometric. A learned potential (PET-OMat) chose its cut and starting positions, from which r²SCAN relaxed it, with its middle held. A reconstruction may have been missed.", "The remaining notes are on the crystal's structure and ground state.", "In our tests on oxides and fluorides of Cu or Ag that is beyond divalent, the gap in r²SCAN was typically 45 to 65% narrower than HSE06's, which may itself be too wide."], "values": {"surface_energy_J_per_m2": 0.27, "ionisation_energy_eV": 4.19, "electron_affinity_eV": 2.86, "ionisation_energy_hse06_eV": 5.31, "electron_affinity_hse06_eV": 2.28, "gap_at_face_eV": 0.8, "filled_surface_states_above_valence_top_eV": 0.52, "tensile_surface_stress_averaged_over_directions_N_per_m": -0.1, "outer_atoms_move_out_from_slab_middle_A": {"Cu": -0.18, "O": -0.21, "Rb": 0.0}}, "structure": {"cell": {"a": 4.84, "b": 11.878, "c": 5.407}, "sites": [["Rb", "4c", 0, 0.1915, 0.25], ["Cu", "4c", 0, 0.498, 0.25], ["O", "8f", 0, 0.3976, -0.0038]], "relaxed_in": "r²SCAN", "starting_structure": "a measured one from the Crystallography Open Database", "slab": {"atoms": 64, "thickness_A": 19.4, "surface_cell": {"a": 5.41, "b": 11.88, "gamma": 90.0}}}, "ground_state": {"method": "r²SCAN", "program": "dft", "energy_above_hull_meV_per_atom": 0, "magnetic_order": "none"}, "run_times": {"this_property": ["The learned potential PET-OMat, first guess at the structure, which DFT may not use (8 atoms): 8 s on 4 vCPUs (AMD EPYC).", "The learned potential PET-OMat, screening and relaxations of candidate slabs, 3 runs (at most 128 atoms): from 45 s (1 face) to 3.3 min (13 faces) on 16 vCPUs, summing to 4.8 min.", "r²SCAN relaxation in a fixed cell (24 atoms, 9 k-points, cell with vacuum, 4 steps): 50 s on 4 vCPUs (Intel Xeon Platinum 8124M).", "r²SCAN relaxation in a fixed cell, 5 runs (cell with vacuum): from 6 s (24 atoms, 12 k-points, 3 steps) to 33 s (64 atoms, 10 k-points, 4 steps) on 16 vCPUs, summing to 77 s.", "r²SCAN single point, 9 runs: from 9 s (8 atoms, 100 k-points) to 43 s (24 atoms, 16 k-points, cell with vacuum) on 4 vCPUs, summing to 3.4 min.", "r²SCAN single point, 3 runs (cell with vacuum): from 20 s (64 atoms, 18 k-points) to 29 s (40 atoms, 16 k-points) on 16 vCPUs, summing to 70 s.", "r²SCAN single point with band energies, 3 runs (cell with vacuum): from 43 s (40 atoms, 16 k-points, bands at 22 k-points) to 54 s (64 atoms, 18 k-points, bands at 18 k-points) on 16 vCPUs (Intel Xeon), summing to 2.3 min.", "r²SCAN single point with band energies, 2 runs (8 atoms, bands at 1 k-point): 8 s (135 k-points) and 8 s (48 k-points) on 4 vCPUs (Intel Xeon).", "HSE06 single point with band energies (8 atoms, 135 k-points, bands at 5 k-points): 10 s on 16 vCPUs (AMD EPYC).", "HSE06 single point, 3 runs (cell with vacuum): from 17 s (24 atoms, 9 k-points) to 69 s (40 atoms, 6 k-points) on 16 vCPUs, summing to 1.7 min.", "Together these used 3.4 vCPU-hours.", "These runs were for 3 cuts of its faces together."]}}